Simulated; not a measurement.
{"formula": "Ca4SnP", "space_group": "P4/mmm", "property": "Bader charges", "method": {"name": "r²SCAN, with Bader's analysis of the density", "program": "our DFT code", "known_error": "In our tests on over 100 crystals, our DFT code's and VASP's mean charges of an element differed by 0.01 e in the median, and by about 0.3 e at most, in perchlorates, where our DFT code's match a calculation with all the electrons."}, "notes": ["A Bader charge is not an oxidation state: in a salt it's usually smaller, and in an alloy it also counts how the atoms share the space.", "Our own script averages the atoms' charges, and gives any maximum of the density on a bond between two like atoms of a non-metal or metalloid to those atoms.", "Electrons between the atoms, as in an electride, count as an atom's unless the density has a maximum there.", "The values leave out spin–orbit coupling."], "values": {"mean_charges_e": {"Ca": 1.32, "Sn": -2.83, "P": -2.44}, "mean_basin_volumes_Å3": {"Ca": 17.1, "Sn": 66.8, "P": 49.7}}, "structure": {"cell": {"a": 5.075, "c": 7.186}, "sites": [["Ca", "4i", 0, 0.5, 0.2643], ["Sn", "1a", 0, 0, 0], ["P", "1d", 0.5, 0.5, 0.5]], "relaxed_in": "r²SCAN", "starting_structure": "a calculated one from the Alexandria database"}, "ground_state": {"method": "r²SCAN", "program": "our DFT code", "energy_above_hull_meV_per_atom": 64, "magnetic_order": "none"}, "run_times": {"this_property": ["Our DFT code, r²SCAN single point with Bader charges (6 atoms, 490 k-points): 8 s on 4 vCPUs (AMD EPYC)."]}}